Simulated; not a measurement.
{"formula": "La5AgGa4", "space_group": "P4/mmm", "property": "Bader charges", "method": {"name": "r²SCAN, with Bader's analysis of the density", "program": "our DFT code", "known_error": "In our tests on over 100 crystals, our DFT code's and VASP's mean charges of an element differed by 0.01 e in the median, and by about 0.3 e at most, in perchlorates, where our DFT code's match a calculation with all the electrons."}, "notes": ["Sites are numbered by element in the order of the structure's list, and are given only where an element's atoms differ by 0.05 e or more.", "A Bader charge is not an oxidation state: in a salt it's usually smaller, and in an alloy it also counts how the atoms share the space.", "Our own script averages the atoms' charges, and gives any maximum of the density on a bond between two like atoms of a non-metal or metalloid to those atoms.", "Electrons between the atoms, as in an electride, count as an atom's unless the density has a maximum there."], "structure": {"cell": {"a": 3.747, "c": 19.231}, "sites": [["La", "1a", 0, 0, 0], ["La", "2g", 0, 0, 0.1977], ["La", "2g", 0, 0, 0.394], ["Ag", "1d", 0.5, 0.5, 0.5], ["Ga", "2h", 0.5, 0.5, 0.0985], ["Ga", "2h", 0.5, 0.5, 0.2994]], "relaxed_in": "r²SCAN", "starting_structure": "a calculated one from the Alexandria database"}, "values": {"mean_charges_e": {"La": 1.21, "Ag": -1.12, "Ga": -1.23}, "charges_of_unlike_sites_e": {"Ga1": -1.2, "Ga2": -1.26}, "mean_basin_volumes_Å3": {"La": 24.9, "Ag": 30.2, "Ga": 28.9}}, "ground_state": {"method": "r²SCAN", "program": "our DFT code", "energy_above_hull_meV_per_atom": 52, "magnetic_order": "none"}, "run_times": {"this_property": ["Our DFT code, r²SCAN single point with Bader charges (10 atoms, 507 k-points): 34 s on 4 vCPUs (AMD EPYC)."]}}